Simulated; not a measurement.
{"formula": "Cs2CoAuI6", "space_group": "Fmmm", "property": "electric field gradients and quadrupole couplings", "method": {"name": "r²SCAN+U+rVV10 (U = 2.3 eV on Co)", "program": "dft", "known_error": "These runs use the DFT code's usual PAW data, as the ground state did."}, "notes": ["The gradients are for atoms at rest. Vzz is the tensor's principal value of largest size. A coupling is the size of eQVzz/h, for the isotope's tabulated quadrupole moment Q (Stone, IAEA, INDC(NDS)-0833, 2021). A site's number counts its element's sites in the structure's order.", "Spin–orbit coupling is left out, which can move the gradients at and beside Au and I. In our tests it moved some heavy elements' by next to nothing, and Bi's in Bi₂Se₃ by over half.", "The gradients are those of the magnetic state, whose order, uneven filling of the orbitals or slight distortion can give a site a gradient or an asymmetry that the structure's symmetry forbids. Where it makes a site's atoms differ, the largest is given. An NQR line leaves out the hyperfine field of that order, which would split it.", "The remaining notes are on the crystal's structure and ground state.", "In our tests on five chlorides and bromides, the gap in r²SCAN with a U was up to 1.5 eV too narrow.", "r²SCAN+U+rVV10 can choose the wrong magnetic order, or give one to a crystal that really has none.", "With a U, an order of the d orbitals can distort a crystal far more than it really does."], "caution": "The crystal's structure or ground state is in some doubt; see the notes after the results.", "structure": {"cell": {"a": 11.3, "b": 11.66, "c": 11.88}, "sites": [["Cs", "8f", 0.25, 0.25, 0.25], ["Co", "4a", 0, 0, 0], ["Au", "4b", 0, 0, 0.5], ["I", "8g", 0.247, 0, 0], ["I", "8h", 0, 0.2715, 0], ["I", "8i", 0, 0, 0.2187]], "relaxed_in": "r²SCAN+U+rVV10 (U = 2.3 eV on Co)", "starting_structure": "a calculated one from the Alexandria database"}, "values": {"sites": {"Cs": {"Vzz_1e21_V_per_m2": 0.22, "asymmetry": 0.14, "isotope": "133Cs", "quadrupole_coupling_size_MHz": 0.018, "highest_NQR_line_MHz": 0.004}, "Co": {"Vzz_1e21_V_per_m2": -6.09, "asymmetry": 0.52, "isotope": "59Co", "quadrupole_coupling_size_MHz": 61.9, "highest_NQR_line_MHz": 12.9}, "Au": {"Vzz_1e21_V_per_m2": -16.3, "asymmetry": 0.06, "Vzz_axis": "along b (towards a neighbouring I)", "isotope": "197Au", "quadrupole_coupling_size_MHz": 215, "highest_NQR_line_MHz": 108}, "I1": {"Vzz_1e21_V_per_m2": 72.4, "asymmetry": 0.04, "isotope": "127I", "quadrupole_coupling_size_MHz": 1204, "highest_NQR_line_MHz": 361}, "I2": {"Vzz_1e21_V_per_m2": 67.4, "asymmetry": 0.06, "isotope": "127I", "quadrupole_coupling_size_MHz": 1122, "highest_NQR_line_MHz": 336}, "I3": {"Vzz_1e21_V_per_m2": 46.7, "asymmetry": 0.12, "isotope": "127I", "quadrupole_coupling_size_MHz": 777, "highest_NQR_line_MHz": 232}}}, "ground_state": {"method": "r²SCAN+U+rVV10", "program": "dft", "energy_above_hull_meV_per_atom": 74, "magnetic_order": "antiferromagnetic", "kind_of_order_is_decided_in_this_method": false}, "notes_on_the_results": {"notes": ["By Löwdin's projections in the DFT code, Au's d orbitals hold 9.65 electrons, and dxy + dx²−y² − (dxz + dyz)/2 − dz² is +0.15, with z along the axis of Vzz. These counts move charge from anions to cations, so they compare only between sites with like neighbours, and to about 0.03 electron. A positive imbalance makes Vzz more positive, but uneven p orbitals, which aren't counted, often outweigh it.", "The gradient at Au is less sure than the known error says. Those of linear gold(I) were 11 to 38% too small, and those of square-planar gold(III) up to 1.9 mm/s off, most of all where the measured one is near zero.", "The remaining notes are on the crystal's structure and ground state.", "The crystal's relaxation began in space group I4/mmm with 10 atoms in the primitive cell, and didn't keep that symmetry.", "The magnetic order is undecided, since the orders that were compared may have ended in different structures or states.", "Against the structure on which the magnetic orders were first compared, the lowest one's relaxation strains the crystal by up to 2.9% and shifts atoms by up to 0.21 Å.", "The electrons with a U may settle in several states, and this is the lowest that a search found in this cell.", "The ground state's band edges weren't searched for again with spin–orbit coupling, so its gap with that may be too wide."]}, "run_times": {"this_property": ["r²SCAN+U+rVV10 single point with electric field gradients (20 atoms, 108 k-points, spin-polarised): 2.3 min on 16 vCPUs (Intel Xeon).", "r²SCAN+U+rVV10 single point (20 atoms, 108 k-points, spin-polarised): 72 s on 16 vCPUs (AMD EPYC).", "Together these used 57 vCPU-minutes."]}}